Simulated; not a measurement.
{"formula": "CoNbO4", "space_group": "C2/m", "property": "point defect", "of": {"defect": "Nb vacancy"}, "method": {"name": "r²SCAN supercell at one k-point, searched from several starting structures in PBEsol, corrected for its size, and set against HSE06's band edges", "program": "VASP 6.6.1, with our DFT code for the band edges and the permittivity, and pydefect 0.10.1 for the correction"}, "notes": ["Charges from +1 to −5 were calculated, in a supercell of 96 atoms whose images lie 10.0 Å apart. There, at one mean-value k-point, away from Γ, VASP relaxed 62 defect structures with PBEsol, and then, with r²SCAN, the best at each charge that the defect held. A relaxation stops, often at its first step in the second functional, once it is predicted to gain under 4 meV more in the first or 8 meV in the second, and that gain is counted. One that runs out of steps may have up to 50 meV left. The size correction (after Kumagai and Oba) uses a static permittivity of 8.9 to 18.2 by axis.", "Each charge's spin was chosen at a k-point that splits degenerate levels, and in PBEsol unless another came close there, so a higher one may be the true one. Only the nearest neighbours are listed, so longer bonds may be left out. The host's Co may turn high-spin beside a defect, which wasn't sought, so lower states may have been missed.", "The remaining notes are on the crystal's structure and ground state.", "The gap in r²SCAN is typically 20 to 30% too narrow, by our tests."], "caution": "Some of these results are doubtful; see the notes after them.", "structure": {"cell": {"a": 12.076, "b": 3.794, "c": 6.447, "beta": 107.84}, "sites": [["Co", "4i", 0.2047, 0, 0.3278], ["Nb", "4i", 0.1048, 0, 0.7371], ["O", "4i", 0.0571, 0, 0.3623], ["O", "4i", 0.1438, 0, 0.0272], ["O", "4i", 0.2635, 0, 0.6384], ["O", "4i", 0.3582, 0, 0.3021]], "relaxed_in": "r²SCAN", "starting_structure": "a measured one from the Crystallography Open Database"}, "values": {"stable_charges": null, "transition_levels": null}, "ground_state": {"method": "r²SCAN", "program": "our DFT code", "energy_above_hull_meV_per_atom": 38, "magnetic_order": "none"}, "notes_on_the_results": {"notes": ["The band edges are HSE06's, by our DFT code, 3.4 eV apart. Aligned by the mean electrostatic potential, HSE06's valence-band top lies 1.46 eV below r²SCAN's, and its conduction-band bottom 0.80 eV above r²SCAN's, whose gap is 1.11 eV with the supercell's settings. Unless it is said below, a deep level stays put while those edges move, so its depth changes by that edge's shift.", "The defect's levels aren't settled, since at a charge of −5 a run didn't finish or didn't settle.", "The study goes on without counting those runs of the defect, so none of the numbers below is settled. That leaves no calculated state at a charge of −5, though one there may be stable. It may lie far lower, so any formation energy below may be far too high, and any charge beyond those that were calculated is a guess. As the Fermi level rises through the gap, the defect's charge goes from +1 to 0, then −1, then −2, then −4. (+1/0) lies 0.86 eV above the valence-band top and 2.50 eV below the conduction-band bottom. (0/−1) lies 1.73 eV above the valence-band top and 1.64 eV below the conduction-band bottom. (−1/−2) lies 1.98 eV above the valence-band top and 1.39 eV below the conduction-band bottom. (−2/−4) lies 2.87 eV above the valence-band top and 0.50 eV below the conduction-band bottom. It takes more than one electron at once (negative U), and there the charge −3 lies 1.39 eV higher. But one of the defect's orbitals is on the border between those that move with their band edge and those that don't, which leaves its donor level (between 2.07 and 2.50 eV below the conduction-band bottom) and its acceptor level (between 1.29 and 1.73 eV above the valence-band top) unsettled.", "At a charge of −4, with three unpaired electrons and 61% of the atoms' spin on one Co, its 4 nearest O (at first 1.78 to 1.98 Å away) move about 0.05 Å outwards. At a charge of −2, with five unpaired electrons and 37% of the atoms' spin on one Co, its 4 nearest O (at first 1.78 to 1.98 Å away) move about 0.05 Å outwards. At a charge of −1, with two unpaired electrons and 79% of the atoms' spin on three O and three Co, one O atom nearby moves 1.6 Å, and then has 1 O at 1.31 Å. At a charge of 0, with one unpaired electron and 61% of the atoms' spin on two O and three Co, one O atom nearby moves 1.6 Å, and then has 1 O at 1.29 Å. At a charge of +1, one O atom nearby moves 1.7 Å, into the empty site, and then has 1 O at 1.28 Å.", "Formation energy, not settled: 4.88 eV with the Fermi level in mid-gap (4.01 eV at the valence-band top and 0.86 eV at the conduction-band bottom), with a chemical potential, counted from the element at 0 K, of −8.15 eV for Nb, in equilibrium with solid Co₂O₃ (structure by analogy), solid Nb₂O₅ from the Materials Project and solid Co₃O₄ from the Materials Project. By these energies the crystal can't form from O₂ at 1000 K and 1 bar (−1.10 eV for O), so, of the growths that its competing phases allow, the one that needs the least of that gas is taken, whether or not it is the best. These energies put the crystal 38 meV per atom above its competing phases of other formulas, so it is taken as level with them, which narrows the chemical potentials' range or fixes them.", "At a charge of −1 the defect can capture a hole from the valence-band top, which frees 1.73 eV. Its luminescence isn't settled, since its level (0/−1) turns on whether one of its orbitals moves with a band edge, which is in doubt, so these numbers are only for information. The atoms then move, by 0.8 amu^½ Å in mass-weighted distance, and give 0.16 eV to phonons, so the emission peaks at 1.56 eV. Of that relaxation, 0.07 eV is the correction for the cell's size, mostly for the ions' polarisation beyond it. The motion and its forces are only those within the cell. By the forces that set off that motion, the phonons' mean energy is 86 meV, and so the Huang–Rhys factor is 1.9. That makes the band 0.28 eV wide at half its height in the cold, and 0.29 eV at 300 K. The two states' parabolas cross 3.8 eV up, which is the classical barrier to capture without light. Any error in HSE06's gap passes into these energies.", "At a charge of −1 at least one starting structure didn't settle, or rearranged the whole cell, and is left out. At a charge of −3 or above, the vacancy's holes can bond the anions around it in many ways. So further starting structures brought those anions together, or moved one towards the empty site. The most promising new structures, if any, were also relaxed in r²SCAN, and count where it finds them clearly lower. A still lower one isn't ruled out. This method has missed carriers that trap themselves on low-spin Co in its oxides, so it may miss one on Co here, and a level near a band edge may in truth be deeper. (+1/0) lies inside r²SCAN's own valence band, and is in the gap only if it really stays put while that edge moves to HSE06's.", "The remaining notes are on the crystal's structure and ground state.", "Learned potentials relaxed some other structures of this formula and put them higher, and DFT didn't calculate them, so one may still be lower."], "on_the_method": {"known_error": "This sort of defect wasn't checked systematically, but donors' levels deeper than 0.1 eV were 0.4 eV from measured ones on average, and anion vacancies' 0.6 eV; formation energies were 0.5 eV off for Schottky and Frenkel pairs, nearly all in halides, and a like calculation of neutral oxygen vacancies was 0.8 eV off."}}, "run_times": {"this_property": ["Our DFT code, r²SCAN single point (12 atoms, 72 k-points): 6 s on 4 vCPUs (AMD EPYC).", "Our DFT code, HSE06 single point with band energies (12 atoms, 135 k-points, bands at 4 k-points): 2.2 min on 16 vCPUs (AMD EPYC).", "Our DFT code, r²SCAN single point with band energies (12 atoms, 128 k-points, bands at 4 k-points): 12 s on 4 vCPUs (AMD EPYC).", "Our DFT code, r²SCAN DFPT Γ-point phonons, permittivity and Born charges with their ground state (12 atoms, 160 k-points, further k-points of its own for the field's response): 1.7 min on 16 vCPUs (AMD EPYC).", "pydefect, finite-size charge corrections, 66 runs: 2 to 3 s each on 4 vCPUs, summing to 2.8 min.", "Its runs, timed or not, include those on the perfect crystal, and any on an element, but not those behind its hull of competing phases."]}}